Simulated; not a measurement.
{"formula": "SrCaCoF7", "space_group": "Pnma", "property": "lattice thermal conductivity", "of": {"temperature_K": 300}, "method": {"name": "the phonons' Boltzmann equation with three-phonon, four-phonon and isotope scattering but none by spins, and wave-like tunnelling between branches, on forces from r²SCAN+U", "program": "The DFT code, phono3py 4.13 and FourPhonon 1.3, with our own scripts for the force constants", "known_error": "In our test of r²SCAN near 300 K on 7 crystals with such strongly damped phonons, it was typically a factor of 1.4 from the measured value, and mostly too low. None of those was a metal or a magnet, or held hydrogen."}, "notes": ["The crystal is taken as perfectly ordered, and any mixing of its elements on one kind of site, as in a solid solution, would usually lower the conductivity, and greatly if their masses differ widely.", "The conductivity is a mean over directions, for the perfect lattice as it is at 0 K, whether or not that survives to this temperature.", "The force constants were fitted to the forces in 36 randomly displaced supercells, with Born charges found by perturbation theory with PBEsol+U, on the crystal as relaxed in that, with a U of 3.32 eV on Co.", "The forces are those of the antiferromagnetic state that was calculated, at 0 K. Heat that the spins carry is left out, and so is their scattering of phonons. That scattering would lower the lattice's part, above all where the spins are disordered. In our test at 300 K, MnF₂, MnO and MnTe, and NiO and Fe₂O₃ with a U, came out at 0.7 to 1.4 times their measured conductivities, but Cr₂O₃ at 3.4 times.", "The strongest bonds set the cubic forces' share, which says little of a loosely held atom.", "The carriers' medians are weighted by the heat that each mode carries, and that of the free path needn't be the product of the other two. These medians follow whichever modes still carry the heat, so more scattering can raise them.", "Branches are counted from the lowest at each wavevector.", "The phonons' mesh has 125 wavevectors, and a listed mode's share of the heat is that of all its equivalent wavevectors together. The modes nearest Γ also stand for the longer waves that the mesh misses, so their shares, and those of the lowest frequencies, depend on the mesh. The four-phonon rates are sampled at random, so the lifetime and share of a mode that is scattered mostly that way can be far off.", "Tunnelling between branches is in the conductivity, and is left out of the shares of the heat and of the medians.", "An element's sites are numbered in the order in which the structure lists them.", "The heat capacity and the diffusivity too are the vibrations' alone.", "Wavevectors q are in the reciprocal axes of the conventional cell.", "The remaining notes are on the crystal's structure and ground state.", "In our tests on five chlorides and bromides, the gap in r²SCAN with a U was up to 1.5 eV too narrow. We have tested no fluoride, whose gap may be several eV too narrow.", "r²SCAN+U can choose the wrong magnetic order, or give one to a crystal that really has none."], "caution": "Some of these results are doubtful; see the notes after them.", "structure": {"cell": {"a": 7.923, "b": 7.282, "c": 9.875}, "sites": [["Sr", "4c", 0.1931, 0.25, 0.1099], ["Ca", "4c", 0.3789, 0.25, 0.7552], ["Co", "4c", 0.1795, 0.25, 0.4448], ["F", "4c", 0.1242, 0.25, 0.8625], ["F", "4c", 0.384, 0.25, 0.3566], ["F", "4c", 0.4638, 0.25, 0.9796], ["F", "8d", 0.1082, 0.0627, 0.3147], ["F", "8d", 0.2401, 0.5758, 0.0791]], "relaxed_in": "r²SCAN+U (U = 2.3 eV on Co)", "starting_structure": "a guess, made by putting other elements into another crystal's structure, and relaxing or resizing it with learned potentials"}, "values": {"conductivity_W_per_m_K": 1.2, "conductivity_by_axis_W_per_m_K": {"a": 1.1, "b": 1.1, "c": 1.3}, "isotopically_pure_conductivity_W_per_m_K": 1.2, "conductivity_in_100_nm_grains_W_per_m_K": 1.1, "conductivity_by_axis_within_one_100_nm_grain_W_per_m_K": {"a": 1.1, "b": 1.0, "c": 1.3}, "frequency_below_which_heat_is_carried_in_100_nm_grains_cm-1": {"50%": 79, "90%": 334}, "percent_of_heat_by_the_lowest_three_branches_in_100_nm_grains": 35, "lattice_thermal_diffusivity_mm2_per_s": 0.46, "isochoric_heat_capacity_MJ_per_m3_K": 2.51, "heat_carriers": {"median_free_path_nm": 1.7, "median_speed_km_per_s": 1.8, "median_lifetime_ps": 0.88, "percent_of_heat_capacity_that_carries_half_the_heat": 1.8}, "frequency_below_which_heat_is_carried_cm-1": {"50%": 68, "90%": 316}, "percent_of_heat_by_frequency_cm-1": {"0 to 50": 39, "50 to 100": 21, "100 to 150": 12, "150 to 200": 8, "200 to 250": 6, "250 to 300": 3, "300 to 350": 3, "350 to 400": 2, "400 to 450": 2, "over 450": 5}, "percent_of_heat_by_branch": {"1": 16, "2": 13, "3": 9, "4": 5, "5": 3, "6": 2, "7 to 120": 52}, "modes_that_carry_the_most_heat": [{"branch": 3, "at": "q = (0, 0, 1/5)", "equivalent_wavevectors": 2, "frequency_cm-1": 40, "speed_km_per_s": 5.7, "lifetime_ps": 5.7, "percent_of_heat": 5.5}, {"branch": 2, "at": "q = (1/5, 0, 1/5)", "equivalent_wavevectors": 4, "frequency_cm-1": 33, "speed_km_per_s": 2.9, "lifetime_ps": 6.5, "percent_of_heat": 3.7}, {"branch": 4, "at": "q = (1/5, 0, 0)", "equivalent_wavevectors": 2, "frequency_cm-1": 45, "speed_km_per_s": 4.9, "lifetime_ps": 3.7, "percent_of_heat": 3.6}, {"branch": 2, "at": "q = (0, 1/5, 1/5)", "equivalent_wavevectors": 4, "frequency_cm-1": 39, "speed_km_per_s": 3.3, "lifetime_ps": 4.2, "percent_of_heat": 3.4}, {"branch": 1, "at": "q = (1/5, 0, 0)", "equivalent_wavevectors": 2, "frequency_cm-1": 15, "speed_km_per_s": 1.8, "lifetime_ps": 24, "percent_of_heat": 3.3}, {"branch": 1, "at": "q = (1/5, 1/5, 1/5)", "equivalent_wavevectors": 8, "frequency_cm-1": 38, "speed_km_per_s": 2.5, "lifetime_ps": 3.7, "percent_of_heat": 2.9}, {"branch": 1, "at": "q = (1/5, 0, 1/5)", "equivalent_wavevectors": 4, "frequency_cm-1": 23, "speed_km_per_s": 2.2, "lifetime_ps": 8.9, "percent_of_heat": 2.8}, {"branch": 2, "at": "q = (0, 1/5, 0)", "equivalent_wavevectors": 2, "frequency_cm-1": 26, "speed_km_per_s": 2.6, "lifetime_ps": 7.0, "percent_of_heat": 2.1}], "heat_capacity_weighted_anharmonic_linewidth_percent_of_frequency": 7.3, "that_linewidth_without_four_phonon_scattering_percent": 4.8, "cubic_forces_at_classical_thermal_displacements_percent_of_harmonic": 21, "four_phonon_percent_of_heat_carrying_phonons_scattering": 25, "tunnelling_percent_of_conductivity": 53}, "ground_state": {"method": "r²SCAN+U", "program": "dft", "energy_above_hull_meV_per_atom": 5, "magnetic_order": "antiferromagnetic"}, "notes_on_the_results": {"notes": ["The conductivity would be 26% higher without four-phonon scattering, and unchanged in the relaxation-time approximation.", "Our own correction for the longest sound waves, which phono3py's mesh samples poorly, gives 6% of the conductivity.", "The grains' walls are taken to scatter every phonon. The conductivity in grains includes 0.62 W/(m K) of tunnelling, which was calculated again with the walls' scattering added to the modes' widths. The values by axis within one grain include tunnelling.", "Tunnelling isn't calculated again for the mean values without four-phonon scattering and with one isotope of each element, but is held at 0.62 W/(m K).", "By the fitted force constants, the lowest optical mode at Γ is 48 cm⁻¹, with 91% of its kinetic energy on F (42% on F2 and 27% on F4); and the lowest mode of the waves that double the cell, at q = (0, 1/2, 0), is 36 cm⁻¹, moving the atoms mostly along a, with 38% of its kinetic energy on F (12% on F5), 33% on Sr, 18% on Co and 12% on Ca. Under 40 cm⁻¹ the fit can be off by tens of cm⁻¹, and can hide a weak instability. A mode can be low because its atoms are heavy, so these shares needn't show which atom is held most loosely.", "At 300 K its phonons are strongly damped. Heat then also shifts their frequencies, which is left out, and can change the value by a third or more.", "A separate calculation of its harmonic spectrum, by frozen waves, found no imaginary mode at its own wavevectors."]}, "run_times": {"this_property": ["Drawing of randomly displaced supercells: 3 s on 4 vCPUs (Intel Xeon).", "r²SCAN+U single point, 40 runs (spin-polarised): from 39 s (120 atoms, 2 k-points) to 9.2 min (200 atoms, 4 k-points) on 16 vCPUs, summing to 1.8 h.", "PBEsol+U single point, 2 runs (40 atoms, 24 k-points, spin-polarised): 24 to 31 s each on 16 vCPUs.", "PBEsol+U search for the lowest filling of the orbitals (40 atoms, 4 k-points, spin-polarised, light settings): 2.7 min on 4 vCPUs (AMD EPYC).", "PBEsol+U relaxation, 2 runs (40 atoms, spin-polarised): 55 s (24 k-points, 7 steps) and 76 s (72 k-points, 2 steps) on 16 vCPUs (AMD EPYC).", "PBEsol+U single point with band energies, 2 runs (40 atoms, 72 k-points, spin-polarised): 2.1 min (bands at 54 k-points) and 2.6 min (bands at 21 k-points) on 16 vCPUs.", "PBEsol+U DFPT permittivity and Born charges with their ground state (40 atoms, 36 k-points, 96-point k-mesh for the field's response in a reduced basis, spin-polarised): 8.0 min on 32 vCPUs (AMD EPYC).", "phono3py and FourPhonon, phonon Boltzmann transport with three-phonon scattering and randomly sampled four-phonon processes, after a fit of force constants to given forces (40 atoms, 125 three-phonon q-points): 8.3 min on 16 vCPUs (AMD EPYC).", "Together these used 37 vCPU-hours."]}}